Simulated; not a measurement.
{"formula": "V3Zn2N", "space_group": "P4_132", "property": "Seebeck coefficient against doping and temperature", "of": {"carriers": "holes"}, "method": {"name": "Boltzmann equation at a constant relaxation time, on r²SCAN's bands with spin–orbit coupling", "program": "The DFT code and BoltzTraP2 26.3.1", "known_error": "In our tests on six undoped semimetals at 300 K, it had the wrong sign in four, and missed the measured coefficients by 9 to 177 μV/K. In later tests with the DFT code on ScAs and WSi₂, whose bands overlap by over 1 eV, it had the right signs, and missed their small coefficients by up to 7 μV/K. Our only test on a doped crystal whose bands overlap by over 0.1 eV in r²SCAN was Cu₃SbSe₄, which is really a semiconductor, and there it missed measured coefficients by up to 340 μV/K."}, "notes": ["BoltzTraP2 interpolated the bands from 302 k-points that symmetry leaves distinct, and misses further points near the edges by about 1 meV.", "Each mass is that of one parabolic band with as many holes and the same conductivity or Seebeck coefficient. Those are of the holes alone, and count the undoped crystal's own among them.", "While one sign of carrier conducts, the coefficient depends on how the relaxation time changes with energy, and not on its length. The second set of values has scattering in proportion to the density of states, which in doped crystals missed measurements by more, nearly always falling short, and sometimes had the wrong sign. Among undoped semimetals it had the measured sign in CoSi, NbP, NbAs, TaAs and ScAs, but on r²SCAN's bands not in Fe₂VAl.", "Doping only moves the Fermi level in the static crystal's bands, which is crude at 10²¹ per cm³. Phonon drag and polarons are left out, and whether the crystal can be so doped or so heated isn't calculated."], "caution": "Some of these results are doubtful; see the notes after them.", "structure": {"cell": {"a": 6.521}, "sites": [["V", "12d", 0.125, 0.2122, 0.4622], ["Zn", "8c", 0.0731, 0.0731, 0.0731], ["N", "4a", 0.375, 0.375, 0.375]], "relaxed_in": "r²SCAN", "starting_structure": "a calculated one from the Materials Project"}, "values": {"net_doping_per_cm3": [1e+18, 1e+19, 1e+20, 1e+21], "seebeck_coefficient_microvolt_per_K": {"300 K": [-37, -37, -35, 6], "600 K": [-20, -20, -18, 10], "900 K": [1, 1, 3, 20]}, "seebeck_coefficient_with_scattering_by_density_of_states_microvolt_per_K": {"300 K": [19, 19, 22, 34], "600 K": [19, 19, 20, 23], "900 K": [19, 19, 19, 21]}, "conductivity_over_relaxation_time_1e18_per_ohm_m_s": {"300 K": [42, 42, 41, 37], "600 K": [49, 49, 48, 47], "900 K": [56, 56, 56, 57]}, "undoped_seebeck_coefficient_microvolt_per_K": {"300 K": -37, "600 K": -20, "900 K": 1}, "undoped_seebeck_coefficient_with_scattering_by_density_of_states_microvolt_per_K": {"300 K": 19, "600 K": 19, "900 K": 19}, "undoped_conductivity_over_relaxation_time_1e18_per_ohm_m_s": {"300 K": 42, "600 K": 49, "900 K": 56}, "undoped_carriers_of_each_sign_per_cm3": {"300 K": 6.5e+20, "600 K": 9.9e+20, "900 K": 1.4e+21}, "fermi_level_below_the_valence_band_top_eV": {"300 K": [0.11, 0.11, 0.12, 0.16], "600 K": [0.13, 0.13, 0.13, 0.17], "900 K": [0.13, 0.14, 0.14, 0.17]}, "conductivity_mass_in_electron_masses": {"300 K": [1.2, 1.2, 1.2, 1.1], "600 K": [1.2, 1.2, 1.2, 1.3], "900 K": [1.4, 1.4, 1.4, 1.5]}, "seebeck_mass_in_electron_masses": {"300 K": [2.9, 2.9, 2.9, 2.6], "600 K": [2.6, 2.6, 2.6, 2.6], "900 K": [2.6, 2.6, 2.6, 2.6]}, "highest_power_factor_over_relaxation_time_1e10_W_per_m_K2_s": {"300 K": 0.15, "600 K": 0.45, "900 K": 2.3}, "doping_at_that_power_factor_per_cm3": {"300 K": 1e+21, "600 K": 1e+21, "900 K": 1e+21}, "seebeck_coefficient_at_that_power_factor_microvolt_per_K": {"300 K": 6, "600 K": 10, "900 K": 20}, "overlap_of_these_bands_eV": 0.16}, "ground_state": {"method": "r²SCAN", "program": "dft", "energy_above_hull_meV_per_atom": 0, "magnetic_order": "none"}, "notes_on_the_results": {"notes": ["The undoped crystal's own electrons and holes change the coefficient by 10 μV/K or more up to 10²¹ per cm³ at 300 K, up to 10²¹ at 600 K and up to 10²¹ at 900 K, and the second set's often at heavier doping and lower temperature too. Those values, of which some even have their sign reversed, hang on the overlap, and on giving electrons and holes the same relaxation time. r²SCAN can close a real gap. HSE06 gives these bands no gap.", "The bands have an overlap of 0.16 eV, against an overlap of 0.15 eV without spin–orbit coupling. A narrow gap or an overlap can change much with the method, and these results with it.", "Within 0.3 eV of their top, the valence bands have maxima at a point near k = (0.12, 0, 0) (6 valleys, in one spin–orbit branch) and at a point near k = (0.12, 0, 0) (one valley, in one spin–orbit branch, 0.02 eV lower). Here k is in the reciprocal axes of the conventional cell. Valleys with a barrier of under 15 meV between them count as one. Where the coupling parts the spins, a valley that is named for a point may lie beside it.", "If the real crystal has a gap, even HSE06 may leave it too narrow or closed, since the structure was relaxed without one, which can move the bonds that set it.", "The undoped values hang on the overlap, and the coefficient above all on the assumption that electrons and holes have the same relaxation time. At 300 and 600 K the two sets disagree even in its sign, so the bands alone don't settle it.", "The highest power factor is sought among the dopings of 10¹⁷ to 10²¹ per cm³ that give the coefficient the carriers' own sign, and leave the Fermi level within 0.5 eV of the overlap. At 300, 600 and 900 K it is still rising at one of those limits. At 300, 600 and 900 K its coefficient is under 100 μV/K in size, so the carriers' own conduction of heat would leave a poor thermoelectric."]}, "run_times": {"this_property": ["r²SCAN+SOC single point with band energies, 5 runs (24 atoms, 256 k-points): from 46 s (bands at 14 k-points) to 2.3 min (bands at 76 k-points) on 16 vCPUs (AMD EPYC), summing to 8.3 min.", "BoltzTraP2, band interpolation and Boltzmann transport (24 atoms, 54 bands, 302 irreducible k-points): 17 s on 4 vCPUs (AMD EPYC).", "BoltzTraP2, band interpolation and search for valleys (24 atoms, 54 bands, 302 irreducible k-points): 10 s on 4 vCPUs (AMD EPYC).", "Together these used 2.3 vCPU-hours."]}}